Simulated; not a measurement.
{"formula": "Sr2SnSb2", "space_group": "P4/mbm", "property": "orbital make-up of the electronic states", "method": {"name": "r²SCAN+rVV10, with Löwdin's projections of the states", "program": "our DFT code", "known_error": "In our tests on 61 crystals, our DFT code and VASP agreed within 0.05 eV on a centre and 1 point on a share nine times in ten, but another choice of orbitals often changes a share by 10 to 60% of itself, and typically moves a centre by 0.1 eV, or by 0.3 for an early metal's d and 0.7 for a metal's p."}, "notes": ["Our DFT code projects the states on free atoms' orbitals, made orthogonal by Löwdin's method, and our own script averages over energy, so counts and shares are approximate.", "A shell's centre is the mean energy of the middle 80% of its filled states, over all its element's atoms, and its marks are the means around their 10% and 90% points. Its count includes its share of the bonds, so a formally empty shell has one too.", "Energies are from the Fermi level, and states are counted down to −17 eV. A shell may have gaps between its marks, so its centre is a mean and needn't be a level. Weight in a distant band can pull a mark far out, and the centre too.", "Densities of states are of both spins, and are converged to about 5%, except beside narrow peaks and in dips. Those at the Fermi level are averaged over about 0.1 eV, so beside a steep edge they take in its tail.", "The rest of the states lies in shells that aren't named, such as most elements' outer s, or in no orbital, as between the atoms. Most metals' empty p shells aren't projected on, so their neighbours' counts and shares take in part of that weight.", "The empty d shell of Sr is projected on for the shares, and not for the counts.", "The d shell of Sr is wide enough to take in part of the neighbours' states, so its weight at the Fermi level can be too high.", "These states are calculated without spin–orbit coupling, which would split Sb 5p and Sn 5p."], "values": {"filled_shells": {"Sn 5s": {"electrons_per_atom": 1.8, "centre_eV": -6.8, "lower_mark_eV": -9.4, "upper_mark_eV": -2.1}, "Sn 5p": {"electrons_per_atom": 2.9, "centre_eV": -2.37, "lower_mark_eV": -6.1, "upper_mark_eV": -0.5}, "Sb 5s": {"electrons_per_atom": 1.8, "centre_eV": -9.6, "lower_mark_eV": -10.8, "upper_mark_eV": -5.4}, "Sb 5p": {"electrons_per_atom": 4.1, "centre_eV": -2.83, "lower_mark_eV": -5.3, "upper_mark_eV": -1.2}}, "states_at_the_fermi_level_per_eV_per_atom": 0.51, "mean_states_per_eV_per_atom_in_ranges_from_the_fermi_level": {"−1.5 to 0 eV": 0.34, "−0.3 to 0 eV": 0.42, "0 to 0.3 eV": 0.66, "0 to 1.5 eV": 0.49}, "shares_at_the_fermi_level_percent": {"Sb 5p": 37, "Sr 4d": 29, "Sn 5p": 21, "Sb 5s": 4, "Sn 5s": 3, "the rest": 6}, "states_at_the_fermi_level_per_eV_per_atom_of_its_element": {"Sr 4d": 0.37, "Sn 5s": 0.065, "Sn 5p": 0.54, "Sb 5s": 0.051, "Sb 5p": 0.47}}, "structure": {"cell": {"a": 8.274, "c": 4.717}, "sites": [["Sr", "4g", 0.1753, 0.6753, 0], ["Sn", "2b", 0, 0, 0.5], ["Sb", "4h", 0.3724, 0.8724, 0.5]], "relaxed_in": "r²SCAN+rVV10", "starting_structure": "a calculated one from the Alexandria database"}, "ground_state": {"method": "r²SCAN+rVV10", "program": "our DFT code", "energy_above_hull_meV_per_atom": 110, "magnetic_order": "none"}, "notes_on_the_results": {"notes": ["Within 1.5 eV of the Fermi level the density of states, per eV and atom and averaged over about 0.1 eV, is highest (0.81) at the lower end of that range. Within 1.5 eV of the Fermi level it is lowest (0.19) at −0.65 eV."]}, "run_times": {"this_property": ["Our DFT code, r²SCAN+rVV10 single point with density of states, 2 runs (10 atoms, 200 k-points, 896-point k-mesh for the density of states): 26 to 27 s each on 16 vCPUs (AMD EPYC).", "Of these, the runs added for the analysis of the shells (methods run: r²SCAN+rVV10) used 7.2 vCPU-minutes.", "Of these, the runs added for the analysis of the Fermi level (methods run: r²SCAN+rVV10) used 6.9 vCPU-minutes.", "A calculation may also rest on runs that weren't added for it."]}}